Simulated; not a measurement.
{"subject": "Diffusion of one Pd adatom at a close-packed step of fcc Co(100)", "series": ["Adatoms at a close-packed step of fcc Co(100), in which the adatom changes", "Pd adatoms at a close-packed step of metals' fcc (100) faces, in which the substrate's metal changes"], "substrate": "The cell has Co₈₀ and one adatom, in 10.06 × 11.52 Å at 84°, and is 23.1 Å high. It was cut from the fcc crystal (a = 3.557 Å in RPBE), with close-packed rows along x, and its lowest 40 atoms are held. The slab is the vicinal (9 1 1) face, whose straight steps have no kinks and lie only four or five rows apart. In RPBE the slab's moments of over 0.3 μB are all parallel. The clean slab was relaxed in each semilocal method, also from one random shake, which found nothing lower by over 0.02 eV. No other reconstruction was tried, whatever the real face does.", "method": {"RPBE": "Plane-wave PAW in the DFT code, with a cutoff of 420 eV (the middle of a smooth one), 3 × 3 k-points centred on Γ, Gaussian smearing of 0.15 eV extrapolated to zero, and a dipole correction. Spin is collinear, with a free moment. Each site and saddle is converged to 0.03 eV/Å on DFT's own forces, and each saddle's DFT curvature along its path is negative or nearly zero, unless a doubt says otherwise. Forces had an SCF tolerance of 1e-6 eV an atom, which is looser than the default. Each energy had the default, and the program's search for lower electronic states. In a magnetic slab that search keeps the order of the slab's moments.", "r²SCAN+rVV10": "Converged in the same way at its own lattice constant (-1.5%), with a cutoff of 510 eV. Its points began at RPBE's, and it had no search of its own for other sites or paths.", "search": "The learned potential PET-OMat-S v1.0.0 and then PET-MAD-S v1.6.0, corrected to this case's 70 RPBE points, proposed the structures. From 18 unlike places it found 4 sites and traced 6 paths between sites, and 1 exchange with one surface atom, of which DFT followed the lowest if it came within about 0.6 eV of the hops. Every energy here is DFT's, but which sites a saddle joins, and the stability of each point in other directions, rest on that corrected potential.", "left_out": "The energies have no zero-point or thermal part, and no spin–orbit coupling. The cell is neutral, and the surface has no defects but those named."}, "known_errors": ["Against 5 measured barriers along steps, r²SCAN+rVV10's median error is 35% (0.27 eV), and against 10 measured Ehrlich–Schwoebel barriers it is 0.15 eV (120% of their mean size), with 0.68 eV the worst. PBEsol's are 39% and 136%, and RPBE's 30% and 98%. Always guessing the median measured value would err by 18% and 0.05 eV (44%), so both miss our marks. It was noticed afterwards that one measured descent probably counts from a trap at the step's brink. Counted so, r²SCAN+rVV10's median error falls to 0.10 eV (85%), which still misses. Real steps have kinks, at which descent can be easier. On flat faces, mostly of metals, r²SCAN+rVV10's barriers have a median error of 26% against 87 measurements, which misses our mark of 20%.", "Against 26 measured adsorption energies of metal atoms, nearly all on metals, r²SCAN+rVV10's median error is 26% (0.53 eV; always guessing the measured median gives 15%), and it binds too strongly in 21. That misses our mark of 10%.", "A harder search from other starts, begun on another potential, was made for 7 random cases of this sort (1 slower one had not ended, and may do worse). It changed none of 27 barriers by over 0.03 eV, and 1 more had a value in only one of the searches. Rearranged structures are only met by chance, and it met one over 0.1 eV below the usual search's lowest in none of those cases.", "In 4 random cases at steps, one more layer with a finer k-mesh and more vacuum changed barriers by a mean of 0.02 eV (4% of their mean size) and at most 0.05 eV, and adsorption energies by a mean of 0.01 eV (1% or less of their mean size) and at most 0.01 eV. It changed one case's Ehrlich–Schwoebel barriers by more, from +0.09 to -0.06 eV by a hop, and from -0.07 to -0.16 by exchange. Wider terraces weren't tried. "], "meanings": "An adsorption energy is from the clean slab and the free atom, and is negative where the atom binds. The terrace's hop runs along the step, between the first and second rows behind the edge's own. A barrier for descending counts from the lowest site at the brink, or from the terrace's if the brink has none. An Ehrlich–Schwoebel barrier is the descent's saddle less that of the terrace's hop. In an exchange the adatom takes the place of an atom of the edge, and pushes it out to the step's foot. Exchange on the terrace and along the foot isn't covered, though on some (100) faces it is the terrace's easier move.", "energies_eV": {"barrier for hopping on the terrace": {"RPBE": 0.512, "r²SCAN+rVV10": 0.611}, "barrier for hopping along the step's foot": {"RPBE": 0.225, "r²SCAN+rVV10": 0.272}, "barrier for descending by a hop": {"RPBE": 0.862, "r²SCAN+rVV10": 0.858}, "Ehrlich–Schwoebel barrier, by a hop": {"RPBE": 0.294, "r²SCAN+rVV10": 0.229}, "barrier for descending by exchange": {"RPBE": 0.933, "r²SCAN+rVV10": 0.774}, "Ehrlich–Schwoebel barrier, by exchange": {"RPBE": 0.365, "r²SCAN+rVV10": 0.145}, "energy at the step's foot, from the terrace": {"RPBE": -0.308, "r²SCAN+rVV10": -0.546}, "adsorption energy at the step's foot": {"RPBE": -3.518, "r²SCAN+rVV10": -4.67}}, "rates_per_second": {"about": "At 25, 100, 250 and 400 °C, for crossing one copy of that saddle from the site that its barrier counts from, by transition-state theory with no tunnelling or recrossing. Every method takes RPBE's prefactors, which treat the adatom alone, on a held slab, as a quantum harmonic oscillator. The prefactors haven't been checked against measurements, and an error of 0.1 eV in a barrier changes a rate 49-fold at 25 °C and 5.6-fold at 400 °C.", "hopping on the terrace": {"prefactor": "2.3e12, 2.3e12, 2.3e12, 2.3e12 (from vibrations of 2.4, 2.5 and 4.4 THz at the site, and 2.5 and 4.6 THz across the saddle)", "RPBE": "5.1e3, 2.8e5, 2.7e7, 3.3e8", "r²SCAN+rVV10": "1.1e2, 1.3e4, 3.0e6, 6.1e7"}, "hopping along the step's foot": {"prefactor": "2.5e12, 2.5e12, 2.5e12, 2.5e12 (from vibrations of 2.3, 3.0 and 4.1 THz at the site, and 2.6 and 4.4 THz across the saddle)", "RPBE": "4.0e8, 2.3e9, 1.7e10, 5.2e10", "r²SCAN+rVV10": "6.4e7, 5.4e8, 6.0e9, 2.3e10"}, "descending by a hop": {"prefactor": "2.4e12, 2.4e12, 2.4e12, 2.4e12 (from vibrations of 2.4, 2.5 and 4.5 THz at the site, and 2.5 and 4.6 THz across the saddle)", "RPBE": "6.4e-3, 5.4e0, 1.2e4, 8.3e5", "r²SCAN+rVV10": "7.4e-3, 6.1e0, 1.3e4, 8.9e5"}, "descending by exchange": {"prefactor": "2.3e12, 2.3e12, 2.3e12, 2.3e12 (assumed to be that for hopping on the terrace, so these rates may be tenfold off or more)", "RPBE": "3.9e-4, 5.7e-1, 2.3e3, 2.4e5", "r²SCAN+rVV10": "1.9e-1, 8.0e1, 8.0e4, 3.7e6"}}, "sites_and_saddles_in_RPBE": {"terrace site": {"nearest_neighbours_A": "4 Co at 2.55", "distance_beyond_the_edge's_row_A": -3.73, "height_over_the_edge's_row_A": 1.89, "most_displaced_atom_of_the_slab": "Co, by 0.04 Å", "adatom's_Bader_charge_e": -0.33, "adatom's_Hirshfeld_moment_muB_along_the_top_layer's": 0.34, "change_in_the_work_function_eV": -0.12, "atoms_around_the_adatom_A": "Pd 0.00 0.00 0.00; Co 1.27 -0.98 -1.98; Co -1.27 -0.98 -1.98; Co 1.27 1.54 -1.59; Co -1.27 1.53 -1.59; Co 0.00 0.54 -3.50"}, "saddle on the terrace": {"energy_over_the_terrace_site_eV": 0.512, "nearest_neighbours_A": "2 Co at 2.41", "distance_beyond_the_edge's_row_A": -3.73, "height_over_the_edge's_row_A": 2.02, "most_displaced_atom_of_the_slab": "Co, by 0.08 Å", "adatom's_Bader_charge_e": -0.27, "adatom's_Hirshfeld_moment_muB_along_the_top_layer's": 0.31, "change_in_the_work_function_eV": -0.11, "adatom's_rough_share_of_the_motion_along_the_path": 0.96, "atoms_around_the_adatom_A": "Pd 0.00 0.00 0.00; Co 0.00 -0.98 -2.20; Co 0.00 1.61 -1.80; Co 2.49 1.53 -1.72; Co -2.49 -0.93 -2.10; Co -2.49 1.53 -1.72; Co 2.50 -0.94 -2.10; Co 1.27 0.57 -3.65; Co -1.27 0.57 -3.65"}, "site at the brink": {"energy_over_the_terrace_site_eV": -0.055, "nearest_neighbours_A": "2 Co at 2.54, 2 Co at 2.56", "distance_beyond_the_edge's_row_A": -1.18, "height_over_the_edge's_row_A": 1.89, "most_displaced_atom_of_the_slab": "Co, by 0.03 Å", "adatom's_Bader_charge_e": -0.34, "adatom's_Hirshfeld_moment_muB_along_the_top_layer's": 0.33, "change_in_the_work_function_eV": -0.12, "atoms_around_the_adatom_A": "Pd 0.00 0.00 0.00; Co -1.27 1.45 -1.66; Co 1.27 1.45 -1.66; Co 1.27 -1.00 -1.99; Co -1.27 -1.00 -1.99; Co 0.00 0.51 -3.50"}, "saddle of the descent by a hop": {"energy_over_the_terrace_site_eV": 0.807, "nearest_neighbours_A": "2 Co at 2.41", "distance_beyond_the_edge's_row_A": 0.78, "height_over_the_edge's_row_A": 1.89, "most_displaced_atom_of_the_slab": "Co, by 0.05 Å", "adatom's_Bader_charge_e": -0.25, "adatom's_Hirshfeld_moment_muB_along_the_top_layer's": 0.34, "change_in_the_work_function_eV": -0.1, "adatom's_rough_share_of_the_motion_along_the_path": 0.97, "atoms_around_the_adatom_A": "Pd 0.00 0.00 0.00; Co 1.30 -0.47 -1.97; Co -1.31 -0.47 -1.97; Co 0.00 1.10 -3.37; Co -1.26 -2.91 -2.32; Co 1.26 -2.92 -2.32; Co 0.00 -1.41 -3.80"}, "saddle of the descent by exchange": {"energy_over_the_terrace_site_eV": 0.877, "nearest_neighbours_A": "1 Co at 2.44, 1 Co at 2.48, 1 Co at 2.54, 1 Co at 2.81", "distance_beyond_the_edge's_row_A": -0.75, "height_over_the_edge's_row_A": 1.39, "most_displaced_atom_of_the_slab": "Co, by 1.27 Å, with its neighbours 2 Co at 2.26, 1 Pd at 2.48, 1 Co at 2.64 Å", "adatom's_Bader_charge_e": -0.38, "adatom's_Hirshfeld_moment_muB_along_the_top_layer's": 0.3, "change_in_the_work_function_eV": -0.04, "adatom's_rough_share_of_the_motion_along_the_path": 0.44, "atoms_around_the_adatom_A": "Pd 0.00 0.00 0.00; Co -0.72 -1.67 -1.62; Co -0.62 2.19 -0.97; Co 1.97 1.02 -1.23; Co 1.84 -1.46 -1.54; Co 0.59 0.02 -2.99; Co -2.95 0.98 -1.24; Co -1.87 0.00 -3.09; Co 0.72 2.50 -2.77; Co -3.18 -1.47 -1.59"}, "site at the step's foot": {"energy_over_the_terrace_site_eV": -0.308, "nearest_neighbours_A": "2 Co at 2.59, 3 Co at 2.60", "distance_beyond_the_edge's_row_A": 2.58, "height_over_the_edge's_row_A": 0.2, "most_displaced_atom_of_the_slab": "Co, by 0.03 Å", "adatom's_Bader_charge_e": -0.33, "adatom's_Hirshfeld_moment_muB_along_the_top_layer's": 0.3, "change_in_the_work_function_eV": -0.04, "atoms_around_the_adatom_A": "Pd 0.00 0.00 0.00; Co 1.27 -0.97 -2.03; Co -1.28 -0.97 -2.03; Co 1.27 1.51 -1.70; Co 0.00 -2.53 -0.59; Co -1.27 1.51 -1.69; Co 2.51 -2.50 -0.58; Co -2.52 -2.51 -0.58; Co 0.00 0.55 -3.60"}, "saddle along the step's foot": {"energy_over_the_terrace_site_eV": -0.082, "nearest_neighbours_A": "1 Co at 2.47, 1 Co at 2.58, 1 Co at 2.60, 1 Co at 2.63", "distance_beyond_the_edge's_row_A": 2.28, "height_over_the_edge's_row_A": 0.46, "most_displaced_atom_of_the_slab": "Co, by 0.16 Å", "adatom's_Bader_charge_e": -0.31, "adatom's_Hirshfeld_moment_muB_along_the_top_layer's": 0.3, "change_in_the_work_function_eV": -0.04, "adatom's_rough_share_of_the_motion_along_the_path": 0.89, "atoms_around_the_adatom_A": "Pd 0.00 0.00 0.00; Co -0.08 -0.67 -2.38; Co 1.20 -2.15 -0.78; Co -0.07 1.78 -1.90; Co -1.33 -2.13 -0.78; Co 2.43 -0.59 -2.19; Co -2.58 -0.60 -2.20; Co 2.43 1.87 -1.90; Co -2.58 1.86 -1.91; Co -0.07 -3.14 -2.62; Co 1.19 0.88 -3.82; Co -1.34 0.88 -3.82"}}, "clean_surface": {"work_function_eV": {"RPBE": 4.29, "r²SCAN+rVV10": 4.43}, "largest_Hirshfeld_moment_of_an_atom_muB": {"RPBE": 1.94, "r²SCAN+rVV10": 1.98}}, "free_atom": {"moment_muB": {"RPBE": 0.0, "r²SCAN+rVV10": 0.0}}, "run_times": ["r²SCAN+rVV10 relaxation of a bulk metal in the DFT code (1 atoms): 13 s on 8 vCPUs (AMD EPYC).", "r²SCAN+rVV10 relaxation of a clean slab (80 atoms): 1,008 s on 16 vCPUs (AMD EPYC).", "RPBE relaxation of a bulk metal in the DFT code (1 atoms): 6 s on 8 vCPUs (AMD EPYC).", "RPBE relaxation of a clean slab, 2 runs (80 atoms): 89 to 420 s each on 16 vCPUs (AMD EPYC, Intel Xeon).", "search for sites and paths on the learned potential PET-OMat-S v1.0.0 (81 atoms): 347 s on 8 vCPUs (Intel Xeon).", "RPBE single points that steer the search in the DFT code, 16 runs (81 atoms): 10 to 22 s each on one H100.", "search for sites and paths on the learned potential PET-MAD-S v1.6.0, corrected to the DFT points so far, 4 runs (81 atoms): 604 to 1,089 s each on 8 vCPUs (Intel Xeon).", "RPBE points that settle a minimum, and its search for lower states, in the DFT code, 5 runs (81 atoms): 35 to 97 s each on one H100.", "RPBE points that settle a saddle, and its search for lower states, in the DFT code, 4 runs (81 atoms): 36 to 53 s each on one H100.", "RPBE single point of a clean slab, with the search for lower states, in the DFT code (80 atoms): 527 s on 16 vCPUs (Intel Xeon).", "RPBE states of a free atom in the DFT code (1 atoms): 18 s on 8 vCPUs (AMD EPYC).", "RPBE single points for the adatom's vibrations in the DFT code, 6 runs (81 atoms): 30 to 43 s each on one H100.", "r²SCAN+rVV10 single point of a clean slab, with the search for lower states, in the DFT code (80 atoms): 1,203 s on 16 vCPUs (AMD EPYC 9755).", "r²SCAN+rVV10 states of a free atom in the DFT code (1 atoms): 108 s on 8 vCPUs (AMD EPYC).", "r²SCAN+rVV10 points that settle a minimum, and its search for lower states, in the DFT code, 3 runs (81 atoms): 46 to 64 s each on one H100.", "r²SCAN+rVV10 points that settle a saddle, and its search for lower states, in the DFT code, 4 runs (81 atoms): 56 to 94 s each on one H100."]}